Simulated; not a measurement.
{"material": "amorphous Hf₀.₈Nb₀.₂O₁.₈N₀.₂ on 4H-SiC", "family": "amorphous insulators on GaN and silicon carbide", "design": {"channel": "4H-SiC", "host": "Hf", "guest": "Nb", "share": 0.2, "nitrogen": 0.1}, "what": "one cell of amorphous Hf₀.₈Nb₀.₂O₁.₈N₀.₂", "formula": "Hf28Nb7N7O63", "method": "Quenched from the melt with the learned potential PET-MAD, which also gave the vibrations, and relaxed with its cell in r²SCAN (our DFT code). The gap with vibrations is from one snapshot, so its difference from the gap at rest is noisy. A gap is at Γ. It passes over one filled level for every 20 anions, and up to as many empty ones that are spread over fewer than ten atoms. The optical permittivity is from r²SCAN in VASP.", "check_against_measurements": {"summary": "Barriers for holes were compared with 18 photoemission values from three groups, mostly of simple oxides on GaN. A change of insulator within one group's values was 0.63 eV off, against 1.03 eV for predicting no change, but among the metal oxides alone it was hardly better than predicting no change. Barriers for electrons failed the same check (1.6 eV off, no better than no change), and oxynitrides, the interface's own dipole and the other properties are unchecked.", "properties": {"barrier for holes": {"bar": "missed, with an error in a change of 0.63 eV, where 0.5 was allowed and predicting no change gives 1.03", "least_change_taken_as_resolved": "0.65 eV"}}, "failed": {"barrier for electrons": "an error in a change of 1.63 eV, against a bar of 0.50 and 1.60 for predicting no change"}}, "known_limit": "Against 12 measured cases on GaN and SiC, ten of this method's conduction edges were within about 0.8 eV, as often high as low. MgO's was about 3 eV too low, and that of an oxide of Al and Ti 1.5 eV too high. So a change in the barrier for electrons between insulators was no better than predicting none.", "caveats": ["By our own rule, a cell is partly crystallised if its cations' strongest Bragg peak is over half a perfect crystal's. Glassy ones have 0.15 to 0.4 of it, and some lie between.", "The hybrid's gaps of these glasses can miss those of real films by about 2 eV either way. Silica's is 9.9 eV against a measured 8.9 (Afanas'ev and Stesmans, 2000), and MgO's barriers on GaN are 2.3 eV for holes and 0.1 for electrons, against a measured 1.2 and 2.8 (Supardan and colleagues, 2019)."], "quench_ps": 14.4, "partly_crystallised": false, "density_g_cm3": 7.763, "optical_permittivity_zz": 4.249, "gap_ev": {"r2scan": 3.504, "hse06": 4.426, "dielectric_dependent_pbe0": 5.06, "dielectric_dependent_pbe0_with_vibrations": 4.879}, "cations": {"Hf": {"anions_around": 6.286, "median_bond_angstrom": 2.118}, "Nb": {"anions_around": 5.429, "median_bond_angstrom": 1.987}}, "largest_force_left_ev_angstrom": 0.053, "structure_from_learned_potential": {"lattice_angstrom": [[11.295, 0.0, 0.0], [0.0, 11.295, 0.0], [0.0, 0.0, 11.295]], "sites_fractional": [["Hf", 0.1029, 0.9013, 0.5905], ["O", 0.7538, 0.1048, 0.4255], ["O", 0.87, 0.7026, 0.7724], ["Hf", 0.2385, 0.5246, 0.9187], ["O", 0.1038, 0.7308, 0.1417], ["O", 0.3239, 0.2671, 0.2205], ["O", 0.9655, 0.9833, 0.9537], ["O", 0.703, 0.9042, 0.9511], ["O", 0.2934, 0.6981, 0.9701], ["O", 0.754, 0.9482, 0.7254], ["O", 0.1837, 0.083, 0.2833], ["O", 0.9828, 0.3067, 0.4115], ["O", 0.929, 0.1288, 0.2822], ["O", 0.0714, 0.6172, 0.9258], ["Nb", 0.9336, 0.0648, 0.1055], ["Hf", 0.5346, 0.6682, 0.2379], ["Nb", 0.9772, 0.6491, 0.0624], ["O", 0.0043, 0.9996, 0.4712], ["Hf", 0.6266, 0.2884, 0.6507], ["Hf", 0.4811, 0.2365, 0.305], ["N", 0.0051, 0.8965, 0.7512], ["Hf", 0.5016, 0.9541, 0.2668], ["Hf", 0.2657, 0.7824, 0.1195], ["O", 0.7379, 0.4572, 0.3333], ["O", 0.094, 0.1483, 0.0843], ["O", 0.7386, 0.2724, 0.7807], ["O", 0.0761, 0.7331, 0.5815], ["Hf", 0.9183, 0.4176, 0.5657], ["N", 0.9317, 0.5778, 0.2199], ["O", 0.976, 0.2943, 0.9186], ["O", 0.647, 0.7252, 0.6569], ["O", 0.7078, 0.3577, 0.0208], ["Hf", 0.7318, 0.8424, 0.1152], ["Hf", 0.8425, 0.9696, 0.3575], ["O", 0.2227, 0.3537, 0.8381], ["Nb", 0.1229, 0.9751, 0.8645], ["O", 0.3729, 0.4781, 0.0306], ["N", 0.21, 0.8526, 0.7724], ["O", 0.357, 0.6423, 0.2051], ["Hf", 0.0808, 0.1427, 0.3993], ["Hf", 0.4203, 0.5086, 0.6618], ["O", 0.8471, 0.8047, 0.4196], ["Hf", 0.5389, 0.465, 0.9511], ["Hf", 0.7646, 0.48, 0.1488], ["Hf", 0.2814, 0.0872, 0.1358], ["Nb", 0.1312, 0.2794, 0.9741], ["O", 0.5055, 0.9155, 0.6059], ["Hf", 0.8507, 0.8708, 0.8444], ["N", 0.4832, 0.1055, 0.1624], ["O", 0.4974, 0.2981, 0.996], ["Nb", 0.7374, 0.5983, 0.7045], ["Hf", 0.3171, 0.447, 0.1957], ["Hf", 0.5941, 0.9729, 0.7799], ["Hf", 0.8295, 0.3834, 0.8804], ["O", 0.2031, 0.1825, 0.5224], ["O", 0.2636, 0.945, 0.5409], ["O", 0.4734, 0.4302, 0.2927], ["O", 0.1253, 0.1236, 0.7979], ["O", 0.8913, 0.3479, 0.2043], ["O", 0.8079, 0.5735, 0.5493], ["O", 0.5433, 0.2915, 0.4734], ["O", 0.9749, 0.5283, 0.4314], ["O", 0.6819, 0.9414, 0.2641], ["N", 0.1546, 0.416, 0.0628], ["O", 0.4522, 0.0788, 0.3997], ["O", 0.685, 0.525, 0.8512], ["O", 0.5446, 0.8116, 0.1397], ["O", 0.3341, 0.9225, 0.2046], ["Hf", 0.587, 0.4676, 0.4435], ["O", 0.4451, 0.5671, 0.487], ["O", 0.8821, 0.4731, 0.7328], ["O", 0.5426, 0.1271, 0.6845], ["O", 0.6338, 0.6487, 0.4036], ["O", 0.3993, 0.695, 0.648], ["O", 0.4284, 0.565, 0.8367], ["O", 0.1751, 0.4599, 0.3015], ["O", 0.2949, 0.3899, 0.6157], ["O", 0.4778, 0.8632, 0.8479], ["O", 0.7317, 0.6792, 0.2042], ["O", 0.8732, 0.7629, 0.0116], ["O", 0.291, 0.177, 0.9743], ["O", 0.4754, 0.803, 0.3664], ["O", 0.5582, 0.0976, 0.911], ["Hf", 0.4259, 0.2025, 0.8545], ["Hf", 0.5184, 0.7448, 0.529], ["O", 0.5908, 0.543, 0.1049], ["O", 0.7757, 0.321, 0.5276], ["O", 0.6519, 0.2532, 0.2391], ["N", 0.8915, 0.9257, 0.181], ["Hf", 0.397, 0.0503, 0.568], ["O", 0.7891, 0.1251, 0.0631], ["Hf", 0.8228, 0.6421, 0.3771], ["Hf", 0.0678, 0.7068, 0.7529], ["Nb", 0.1987, 0.2695, 0.6691], ["Hf", 0.3558, 0.7524, 0.8089], ["N", 0.6045, 0.4764, 0.6279], ["O", 0.2148, 0.5998, 0.7556], ["O", 0.0455, 0.322, 0.647], ["O", 0.8718, 0.5177, 0.0081], ["Hf", 0.7986, 0.2552, 0.3507], ["O", 0.3271, 0.1495, 0.7102], ["O", 0.4877, 0.3486, 0.7716], ["Nb", 0.0137, 0.444, 0.2884], ["Hf", 0.6191, 0.1859, 0.0638], ["O", 0.2121, 0.9419, 0.0165]]}, "structure_after_r2scan": {"lattice_angstrom": [[11.326, -0.03, -0.218], [-0.03, 11.294, -0.048], [-0.218, -0.048, 11.299]], "sites_fractional": [["Hf", 0.1008, 0.9012, 0.5926], ["O", 0.7613, 0.1057, 0.4222], ["O", 0.87, 0.7008, 0.7719], ["Hf", 0.2388, 0.5233, 0.9177], ["O", 0.1092, 0.7303, 0.1437], ["O", 0.3252, 0.2678, 0.2208], ["O", 0.9623, 0.9824, 0.9499], ["O", 0.6984, 0.898, 0.9455], ["O", 0.2953, 0.6982, 0.9685], ["O", 0.7472, 0.9478, 0.7253], ["O", 0.1831, 0.0838, 0.2796], ["O", 0.9804, 0.3078, 0.418], ["O", 0.9298, 0.1324, 0.2769], ["O", 0.071, 0.6181, 0.9274], ["Nb", 0.9325, 0.0651, 0.1021], ["Hf", 0.5379, 0.6671, 0.2383], ["Nb", 0.9797, 0.6495, 0.0632], ["O", 0.009, 0.0011, 0.4655], ["Hf", 0.6227, 0.2839, 0.6542], ["Hf", 0.482, 0.2376, 0.3073], ["N", 0.9994, 0.8975, 0.7474], ["Hf", 0.5058, 0.9548, 0.2677], ["Hf", 0.2697, 0.7798, 0.1188], ["O", 0.7435, 0.4608, 0.3311], ["O", 0.0948, 0.1466, 0.0773], ["O", 0.7395, 0.2664, 0.7822], ["O", 0.0702, 0.7341, 0.581], ["Hf", 0.915, 0.4173, 0.5687], ["N", 0.9346, 0.5836, 0.2241], ["O", 0.9761, 0.293, 0.9147], ["O", 0.6448, 0.7206, 0.6598], ["O", 0.7075, 0.3581, 0.0217], ["Hf", 0.7299, 0.8398, 0.1119], ["Hf", 0.8469, 0.9709, 0.3531], ["O", 0.2335, 0.3495, 0.8357], ["Nb", 0.1183, 0.9775, 0.8666], ["O", 0.3765, 0.4813, 0.0316], ["N", 0.2008, 0.8518, 0.7726], ["O", 0.3592, 0.641, 0.2064], ["Hf", 0.0816, 0.1431, 0.3935], ["Hf", 0.4235, 0.5088, 0.6601], ["O", 0.8493, 0.8089, 0.4201], ["Hf", 0.5376, 0.4652, 0.951], ["Hf", 0.7671, 0.4845, 0.1494], ["Hf", 0.2818, 0.0851, 0.1357], ["Nb", 0.1342, 0.2748, 0.9664], ["O", 0.5027, 0.9139, 0.6081], ["Hf", 0.8487, 0.8686, 0.8397], ["N", 0.4833, 0.1068, 0.1653], ["O", 0.495, 0.299, 0.9972], ["Nb", 0.7333, 0.591, 0.7071], ["Hf", 0.3188, 0.4466, 0.1941], ["Hf", 0.5916, 0.9702, 0.7877], ["Hf", 0.8283, 0.3809, 0.8844], ["O", 0.2029, 0.1904, 0.5171], ["O", 0.2605, 0.948, 0.5449], ["O", 0.4788, 0.4323, 0.2934], ["O", 0.124, 0.1248, 0.7987], ["O", 0.8941, 0.3517, 0.207], ["O", 0.8004, 0.569, 0.5485], ["O", 0.5394, 0.2942, 0.4777], ["O", 0.9759, 0.5318, 0.4425], ["O", 0.6855, 0.9426, 0.2585], ["N", 0.1614, 0.4129, 0.0527], ["O", 0.4557, 0.0775, 0.4012], ["O", 0.6855, 0.5272, 0.8569], ["O", 0.5444, 0.8097, 0.139], ["O", 0.3379, 0.9229, 0.2036], ["Hf", 0.6, 0.4677, 0.4476], ["O", 0.4561, 0.5653, 0.4903], ["O", 0.8762, 0.4694, 0.7358], ["O", 0.5378, 0.1249, 0.6901], ["O", 0.6363, 0.6494, 0.4034], ["O", 0.3952, 0.6937, 0.6456], ["O", 0.4278, 0.565, 0.835], ["O", 0.1727, 0.4583, 0.2923], ["O", 0.2929, 0.3963, 0.6114], ["O", 0.4695, 0.8643, 0.8464], ["O", 0.7339, 0.6814, 0.2071], ["O", 0.8708, 0.7596, 0.0124], ["O", 0.2928, 0.1703, 0.9737], ["O", 0.4812, 0.8042, 0.3663], ["O", 0.5543, 0.0972, 0.9159], ["Hf", 0.4226, 0.2025, 0.8549], ["Hf", 0.5161, 0.7446, 0.531], ["O", 0.5939, 0.5444, 0.1045], ["O", 0.7691, 0.3244, 0.5242], ["O", 0.6514, 0.2564, 0.2418], ["N", 0.8932, 0.9263, 0.1765], ["Hf", 0.3975, 0.0496, 0.5672], ["O", 0.7857, 0.1238, 0.0604], ["Hf", 0.825, 0.6451, 0.381], ["Hf", 0.0622, 0.7068, 0.7522], ["Nb", 0.201, 0.2746, 0.6646], ["Hf", 0.3488, 0.7512, 0.8052], ["N", 0.6085, 0.4718, 0.635], ["O", 0.2088, 0.6009, 0.7566], ["O", 0.0465, 0.3262, 0.651], ["O", 0.877, 0.514, 0.012], ["Hf", 0.8019, 0.2562, 0.3496], ["O", 0.3237, 0.1511, 0.7065], ["O", 0.4888, 0.3473, 0.7717], ["Nb", 0.0114, 0.4499, 0.2984], ["Hf", 0.6168, 0.1876, 0.0674], ["O", 0.2094, 0.9383, 0.0162]]}, "run_times": ["r²SCAN and HSE06 on the channel's crystal in our DFT code (8 atoms): 8 s on 16 vCPUs (Intel Xeon).", "melt, quench and vibrations of the glass with PET-MAD, 6 runs (105 atoms): 1,844 to 2,011 s each on 4 vCPUs (AMD EPYC).", "r²SCAN relaxation of the glass in our DFT code, 6 runs (105 atoms): 207 to 831 s each on 16 vCPUs (AMD EPYC, Intel Xeon).", "levels of the glass in our DFT code, once with HSE06 and twice with dielectric-dependent PBE0, 6 runs (105 atoms): 515 to 968 s each on 16 vCPUs (AMD EPYC, Intel Xeon).", "melt and quench of the insulator on the channel with PET-MAD, 10 runs (269 atoms): 664 to 19,338 s each on 16 vCPUs (AMD EPYC, Intel Xeon).", "r²SCAN relaxation of the stack in our DFT code, 10 runs (365 atoms): 257 to 823 s each on 16 vCPUs (AMD EPYC, Intel Xeon)."]}